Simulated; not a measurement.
{"formula": "Y4Bi2N", "space_group": "I4/mmm", "property": "plasma frequency and Fermi velocity", "method": {"name": "r²SCAN+rVV10", "program": "The DFT code and BoltzTraP2 26.3.1", "known_error": "In our tests on 28 metals, its plasma frequencies missed the measured ones by 13% in the median and were mostly too high, most of all in the magnets Fe and FeSn, at 1.7 and 2.6 times the measured."}, "notes": ["BoltzTraP2 interpolated the bands from 741 irreducible k-points. The sums over the Fermi surface are at 300 K, without spin–orbit coupling. The plasma frequency is Drude's, unscreened. All electrons are taken to have one mean free path λ, which isn't calculated. Correlations that make electrons heavier are left out.", "These are the figures of the magnetic order that is given, and can change much with that order."], "caution": "The crystal's structure or ground state is in some doubt; see the notes after the results.", "values": {"plasma_frequency_eV": 3.22, "rms_fermi_velocity_1e5_m_per_s": 3.73, "resistivity_times_mean_free_path_1e-16_ohm_m2": 19.6, "lowest_plasma_frequency_eV": 2.75, "highest_plasma_frequency_eV": 3.43, "resistivity_times_mean_free_path_along_best_axis_1e-16_ohm_m2": 17.6, "resistivity_times_mean_free_path_along_worst_axis_1e-16_ohm_m2": 25.3, "spin_polarisation_of_current_percent": 15}, "structure": {"cell": {"a": 4.664, "c": 16.217}, "sites": [["Y", "4c", 0, 0.5, 0], ["Y", "4e", 0, 0, 0.1603], ["Bi", "4e", 0, 0, 0.3554], ["N", "2a", 0, 0, 0]], "relaxed_in": "r²SCAN+rVV10", "starting_structure": "a calculated one from the Alexandria database"}, "ground_state": {"method": "r²SCAN+rVV10", "program": "dft", "energy_above_hull_meV_per_atom": 103, "magnetic_order": "ferromagnetic", "kind_of_order_is_decided_in_this_method": false}, "notes_on_the_results": {"notes": ["The plasma frequency is 3.43 eV in the ab plane and 2.75 along c, with a root mean square of 3.22.", "The resistivity times λ is 17.6 × 10⁻¹⁶ Ω m² in the ab plane and 25.3 along c, with a harmonic mean of 19.6.", "The mean plasma frequency is 2.44 eV for the majority spin and 2.09 eV for the minority spin, which add in squares. In these sums the two spins have 0.24 and 0.48 states per eV and atom, with root-mean-square velocities of 4.88 and 2.98 × 10⁵ m/s. With one relaxation time, the current's spin polarisation is 15%, in favour of the majority spin.", "The remaining notes are on the crystal's structure and ground state.", "The magnetic order is undecided, since the lowest states are too close to rank with confidence. DFT often gives a metal weak moments that the real one lacks, so this one's may not be real."]}, "run_times": {"this_property": ["r²SCAN+rVV10 single point with band energies, 7 runs (7 atoms, 512 k-points, spin-polarised): from 13 s (bands at 48 k-points) to 36 s (bands at 741 k-points) on 16 vCPUs (AMD EPYC), summing to 2.8 min.", "BoltzTraP2, band interpolation and Boltzmann transport, 4 runs (7 atoms, 12 bands): from 5 s (48 irreducible k-points) to 10 s (741 irreducible k-points) on 4 vCPUs (Intel Xeon), summing to 27 s.", "Together these used 47 vCPU-minutes."]}}